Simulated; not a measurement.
{"formula": "Sc2Pd2Al", "space_group": "Immm", "property": "plasma frequency and Fermi velocity", "method": {"name": "r²SCAN", "program": "The DFT code and BoltzTraP2 26.3.1", "known_error": "In our tests on 28 metals, its plasma frequencies missed the measured ones by 13% in the median and were mostly too high, most of all in the magnets Fe and FeSn, at 1.7 and 2.6 times the measured."}, "notes": ["BoltzTraP2 interpolated the bands from 1024 irreducible k-points. The sums over the Fermi surface are at 300 K, without spin–orbit coupling. The plasma frequency is Drude's, unscreened. All electrons are taken to have one mean free path λ, which isn't calculated. Correlations that make electrons heavier are left out."], "structure": {"cell": {"a": 4.269, "b": 5.482, "c": 7.798}, "sites": [["Sc", "4i", 0, 0, 0.2993], ["Pd", "4g", 0, 0.261, 0], ["Al", "2b", 0, 0.5, 0.5]], "relaxed_in": "r²SCAN", "starting_structure": "a calculated one from the Alexandria database"}, "values": {"plasma_frequency_eV": 4.26, "rms_fermi_velocity_1e5_m_per_s": 4.58, "resistivity_times_mean_free_path_1e-16_ohm_m2": 13.4, "lowest_plasma_frequency_eV": 2.25, "highest_plasma_frequency_eV": 5.5, "resistivity_times_mean_free_path_along_best_axis_1e-16_ohm_m2": 9.44, "resistivity_times_mean_free_path_along_worst_axis_1e-16_ohm_m2": 39.8}, "ground_state": {"method": "r²SCAN", "program": "dft", "energy_above_hull_meV_per_atom": 47, "magnetic_order": "none"}, "notes_on_the_results": {"notes": ["The plasma frequency is 5.50 eV along a, 4.38 along c and 2.25 along b, with a root mean square of 4.26. On their own k-mesh, these sums have 0.60 states per eV and atom at the Fermi level.", "The resistivity times λ is 9.44 × 10⁻¹⁶ Ω m² along a, 10.8 along c and 39.8 along b, with a harmonic mean of 13.4."]}, "run_times": {"this_property": ["r²SCAN single point with band energies, 4 runs (5 atoms, 576 k-points): from 12 s (bands at 152 k-points) to 18 s (bands at 320 k-points) on 4 vCPUs (AMD EPYC), summing to 61 s.", "r²SCAN single point with band energies (5 atoms, 576 k-points, bands at 1,024 k-points): 12 s on 16 vCPUs (AMD EPYC).", "BoltzTraP2, band interpolation and Boltzmann transport, 3 runs (5 atoms, 5 bands): from 5 s (152 irreducible k-points) to 9 s (1,024 irreducible k-points) on 4 vCPUs (AMD EPYC), summing to 19 s.", "Together these used 8.5 vCPU-minutes."]}}